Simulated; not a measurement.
{"formula": "Zr2Rh3In2", "space_group": "R-3m", "property": "orbital make-up of the electronic states", "method": {"name": "r²SCAN, with Löwdin's projections of the states", "program": "our DFT code", "known_error": "In our tests on 61 crystals, our DFT code and VASP agreed within 0.05 eV on a centre and 1 point on a share nine times in ten, but another choice of orbitals often changes a share by 10 to 60% of itself, and typically moves a centre by 0.1 eV, or by 0.3 for an early metal's d and 0.7 for a metal's p."}, "notes": ["Our DFT code projects the states on free atoms' orbitals, made orthogonal by Löwdin's method, and our own script averages over energy, so counts and shares are approximate.", "A shell's centre is the mean energy of the middle 80% of its filled states, over all its element's atoms, and its marks are the means around their 10% and 90% points. Its count includes its share of the bonds, so a formally empty shell has one too.", "Energies are from the Fermi level, and states are counted down to −12 eV, or −17 for Zr 4d, In 5s and In 5p. A shell may have gaps between its marks, so its centre is a mean and needn't be a level. Weight in a distant band can pull a mark far out, and the centre too.", "Densities of states are of both spins, and are converged to about 5%, except beside narrow peaks and in dips. Those at the Fermi level are averaged over about 0.1 eV, so beside a steep edge they take in its tail.", "The rest of the states lies in shells that aren't named, such as most elements' outer s, or in no orbital, as between the atoms. Most metals' empty p shells aren't projected on, so their neighbours' counts and shares take in part of that weight.", "These states are calculated without spin–orbit coupling, which would split In 5p."], "structure": {"cell": {"a": 4.597, "c": 21.598}, "sites": [["Zr", "6c", 0, 0, 0.3823], ["Rh", "3a", 0, 0, 0], ["Rh", "6c", 0, 0, 0.258], ["In", "6c", 0, 0, 0.1301]], "relaxed_in": "r²SCAN", "starting_structure": "a calculated one from the Alexandria database"}, "values": {"filled_shells": {"Zr 4d": {"electrons_per_atom": 2.8, "centre_eV": -3.01, "lower_mark_eV": -5.0, "upper_mark_eV": -0.8}, "Rh 4d": {"electrons_per_atom": 8.3, "centre_eV": -3.03, "lower_mark_eV": -4.5, "upper_mark_eV": -1.6}, "In 5s": {"electrons_per_atom": 1.1, "centre_eV": -6.41, "lower_mark_eV": -8.4, "upper_mark_eV": -2.3}, "In 5p": {"electrons_per_atom": 2.2, "centre_eV": -3.26, "lower_mark_eV": -6.6, "upper_mark_eV": -0.7}}, "states_at_the_fermi_level_per_eV_per_atom": 0.29, "mean_states_per_eV_per_atom_in_ranges_from_the_fermi_level": {"−1.5 to 0 eV": 0.45, "−0.3 to 0 eV": 0.28, "0 to 0.3 eV": 0.31, "0 to 1.5 eV": 0.66}, "shares_at_the_fermi_level_percent": {"Rh 4d": 33, "Zr 4d": 28, "In 5p": 21, "In 5s": 3, "the rest": 16}, "states_at_the_fermi_level_per_eV_per_atom_of_its_element": {"Zr 4d": 0.28, "Rh 4d": 0.22, "In 5s": 0.026, "In 5p": 0.21}}, "ground_state": {"method": "r²SCAN", "program": "our DFT code", "energy_above_hull_meV_per_atom": 36, "magnetic_order": "none"}, "notes_on_the_results": {"notes": ["Within 1.5 eV of the Fermi level the density of states, per eV and atom and averaged over about 0.1 eV, is highest (1.15) at +1.35 eV. Within 1.5 eV of the Fermi level it is lowest (0.26) at −0.20 eV."]}, "run_times": {"this_property": ["Our DFT code, r²SCAN single point with density of states (7 atoms, 9×9×9 k-mesh, 17×17×17 k-mesh for the density of states): 37 s on 16 vCPUs (Intel Xeon)."]}}